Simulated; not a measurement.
{"formula": "Ti2Rh2Zn3", "space_group": "C2/m", "property": "plasma frequency and Fermi velocity", "method": {"name": "r²SCAN", "program": "The DFT code and BoltzTraP2 26.3.1", "known_error": "In our tests on 28 metals, its plasma frequencies missed the measured ones by 13% in the median and were mostly too high, most of all in the magnets Fe and FeSn, at 1.7 and 2.6 times the measured."}, "notes": ["BoltzTraP2 interpolated the bands from 1507 irreducible k-points. The sums over the Fermi surface are at 300 K, without spin–orbit coupling. The plasma frequency is Drude's, unscreened. All electrons are taken to have one mean free path λ, which isn't calculated. Correlations that make electrons heavier are left out."], "structure": {"cell": {"a": 7.591, "b": 4.431, "c": 7.158, "beta": 121.01}, "sites": [["Ti", "4i", 0.2543, 0, 0.8325], ["Rh", "4i", 0.4469, 0, 0.2442], ["Zn", "2a", 0, 0, 0], ["Zn", "4i", 0.1901, 0, 0.4006]], "relaxed_in": "r²SCAN", "starting_structure": "a calculated one from the Alexandria database"}, "values": {"plasma_frequency_eV": 2.86, "rms_fermi_velocity_1e5_m_per_s": 3.39, "resistivity_times_mean_free_path_1e-16_ohm_m2": 21.9, "lowest_plasma_frequency_eV": 2.75, "highest_plasma_frequency_eV": 3.05, "resistivity_times_mean_free_path_along_best_axis_1e-16_ohm_m2": 20.0, "resistivity_times_mean_free_path_along_worst_axis_1e-16_ohm_m2": 23.7}, "ground_state": {"method": "r²SCAN", "program": "dft", "energy_above_hull_meV_per_atom": 70, "magnetic_order": "none"}, "notes_on_the_results": {"notes": ["The plasma frequency is 3.05 eV along c, 2.79 along b and 2.75 normal to the bc plane, with a root mean square of 2.86. On their own k-mesh, these sums have 0.40 states per eV and atom at the Fermi level.", "The resistivity times λ is 20.0 × 10⁻¹⁶ Ω m² at 4° from c, 22.2 at 4° from the normal to the bc plane and 23.7 along b, with a harmonic mean of 21.9."]}, "run_times": {"this_property": ["r²SCAN single point with band energies, 5 runs (7 atoms, 448 k-points): from 7 s (bands at 189 k-points) to 18 s (bands at 1,507 k-points) on 16 vCPUs (AMD EPYC), summing to 59 s.", "BoltzTraP2, band interpolation and Boltzmann transport, 3 runs (7 atoms): from 5 s (5 bands, 189 irreducible k-points) to 15 s (5 bands, 1,507 irreducible k-points) on 4 vCPUs (AMD EPYC), summing to 25 s.", "Together these used 17 vCPU-minutes."]}}